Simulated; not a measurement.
{"film": "amorphous In–W oxide (In:W = 5:1)", "defect": "one added H", "series": "Added H atoms in amorphous In–W oxide (In:W = 5:1), from site to site", "method": "Plane-wave PAW DFT in our DFT code, at the one k-point (¼, ¼, ¼) and at the film's own fixed lattice. r²SCAN found the structures, with the middle of a smooth cutoff at 330 eV in the searches and then at 540 eV. HSE06, DD-PBE0 and HISS are single points at those structures, at 510 eV. DD-PBE0 has 1/ε∞ = 0.258 of exact exchange, by the film's calculated ε∞, and HISS is a double range-separated hybrid. An even number of electrons was relaxed without spin, and then tested for a lower magnetic state in r²SCAN, but in the hybrids' single points only at saddles with a narrow gap, and where W has about a fifth or more of r²SCAN's highest filled level. \"HSE06, relaxed\" is no single point, but has each structure converged again in HSE06. At each charge DFT relaxed starting structures about the site, and for a full shell that stayed there a learned potential proposed more. The lowest form at the site was taken, which needn't be the lowest in the cell. Where hops were searched, it then settled, step by step, into any lower minimum that it reaches with its electrons kept, either over less than 0.2 eV or, if that minimum is no hop away, by a way no higher than its lowest hop. Values are for the settled form unless they say otherwise. No search was made for single electrons on one or two W ions, which r²SCAN may not hold. H was searched throughout one sphere, of radius 3.5 Å about an O, so its forms lie at different places. At +1 it's a hydroxyl. At −1 it was searched as H⁻ on metal, and separately as a hydroxyl beside two electrons that metals trap within 4.2 Å of the H, and a level takes the lower of those in each method unless it says otherwise. That second search mostly began by drawing two metals together as the O between them made way, or by making room for a lone pair on any Sn, Sb or Ge. It had no learned potential, hops or settling, so how fast its form arises is unknown, and charge 0 wasn't started from it. A formation energy has the Fermi level at the conduction edge, counts O from ½O₂ and H from ½H₂ at rest, and has Kumagai and Oba's correction for a charge's images. A level (q/q′) is the Fermi level at which those charges tie. Levels are counted from the same method's conduction edge in the perfect cell, with its atoms at rest, so a negative one is in the gap and a positive one in the band. That edge is at Γ, from a 2×2×2 mesh. Electrons that spread over more than a quarter of the atoms are the band's, and give no value. Atoms' shares and charges, lengths and harmonic wavenumbers are r²SCAN's. A free energy adds the ideal gas and three modes for each atom that comes or goes, and no other change in the film's vibrations or edges. To see whether the glass itself had relaxed, each full shell's form was undone, with any missing O put back in the best of up to 25 holes. A form one hop away wasn't, and may include such a gain. It's the end of one of the lowest few hops, and others may end lower. A metal counts as bonded to O and to H within 2.65 and 2.45 Å for In and 2.55 and 2.25 Å for W. A bond to O is broken or made if it passes that by 0.15 Å on both sides. Coordinates are in Å from the O, the vacant site, the H or the middle of two H.", "film's_making": "The film is modelled by 6 cubic and periodic cells of 165 atoms, with no surface and no hydrogen of their own. They're fully oxidised (In at +3, W at +6), so no cation dopes them, and they have no carriers. A learned potential cooled each from a melt, at 30 K/ps from 1,900 to 700 K, at no pressure. Its cations began mixed at random, and cells so small can't show whether they would separate. r²SCAN relaxed the cells to zero pressure, though a cube keeps a shear stress, mostly of 1 to 2 GPa, and aged them: it put a vacancy (neutral, and +2) or a proton at each O, or a hydride beside each metal atom, relaxed, undid that and relaxed again, and kept forms that were over 0.04 eV lower with no O–O or metal–metal bond. A wider search can still find lower ones. A sputtered or ALD film isn't made so, and its structure may differ.", "known_errors": "A random sample of defects was repeated, across some tens of amorphous oxides of In or Sn with various other cations. At the same structures, 34 r²SCAN levels differed in VASP by 0.03 eV, and 70 formation energies by 0.05 (root mean squares; 2 and 4% of the gap). From each method's conduction edge, 136 levels lay on average 0.53 eV higher in r²SCAN than in the RPA with G₀W₀'s edge, and 0.38 higher in HSE06 (20 and 14% of G₀W₀'s gap). DD-PBE0's and HISS's differed from the RPA's by 2 and 4% of it (root mean squares), though their gaps are 19 and 23% wider. None of those was a one-electron level, or that of a hydroxyl's own search. At 16 sites in ten oxides with other cations than In, Ga and Zn, about 50% more starts were added to r²SCAN's search for a hydroxyl at −1. Fourteen kept their energy within 0.05 eV. One came out 0.09 eV higher, and one 0.74 lower, which lowers its level by about a third of r²SCAN's gap. The following tests are of the same methods in amorphous In–Ga–Zn oxides. At 34 sites r²SCAN's search was repeated with twice the effort and another seed. Of their 60 forms, 49 kept their energy within 0.05 eV. Seven came out lower, by up to 0.4 eV (about 30% of r²SCAN's gap), and four higher, by up to 0.75. Forms in five compositions were relaxed again in cells eight times as large, in r²SCAN at the lower cutoff and with no new search. Some bare vacancies then gave their electrons to the band, and fell by 0.4 to 1.5 eV (30% of r²SCAN's gap or more), so the small cell can hold forms that a film wouldn't. They were all three neutral ones whose filled level lay within 0.3 eV of the conduction edge, three of 13 from there to 0.7, and seven of nine at +1 within 0.6, but none of 13 deeper forms. With electrons kept at the defect, 39 levels moved by 0.05 eV (root mean square; 4% of that gap), and 81 formation energies by 0.06, but 20 others, in which more than five atoms move over 0.5 Å, by 0.18 (15%). Those tests were made before the hydroxyl was searched at −1. With about twice the starts its energy stayed within 0.05 eV at 17 of 24 sites, fell at six, by up to 0.3 eV (about 25% of r²SCAN's gap), and rose at one, by 0.4. A site then also starts from the whole cell's other minima, which lowered about one in eight, by a median of 0.3 eV and up to 1.2. Others may be missed by as much. In cells eight times as large, 20 forms with two electrons trapped beside one H were relaxed again too. Five of the nine whose filled level lay over r²SCAN's conduction edge or within 0.3 eV of it gave them to the band, but none of 11 deeper ones. With their electrons kept, their levels moved by 0.05 eV (root mean square; 3% of r²SCAN's gap). With the hydroxyl, 13 r²SCAN levels differed in VASP by 0.02 eV (2% of the gap), and 11 lay on average 0.57 eV over the RPA's, HSE06's 0.36 over, DD-PBE0's 0.04 under and HISS's 0.06 over (19, 12, 1 and 2% of G₀W₀'s gap). The correction for images puts its whole charge at the H, which by a model of two point charges lowers its level by about 0.02 eV.", "lab_check": "Nothing that this method gives for defects in this film has been checked against measurements. Against six measured amorphous oxides with Sn or Mg, HSE06's gaps were on average 31% too narrow, and HISS's and DD-PBE0's 12 and 15% off (root mean squares). What follows is of the same method in oxides of In, Ga and Zn alone. We found no measured thermodynamic level or formation energy of this defect in an amorphous film, so those and their trends with composition are unchecked. r²SCAN and HSE06 make H a shallow donor in crystalline ZnO, In₂O₃ and β-Ga₂O₃, as H or muonium is observed to be, while DD-PBE0 and HISS put its (+1/−1) level 0.3 eV under β-Ga₂O₃'s conduction edge. In dense amorphous InGaZnO₄ each method makes the lowest H⁺ stabler than the lowest H⁻ up to the conduction edge, in all eight cells, and in HSE06 no neutral atom was stable at any of 58 sites, as measured carriers and muons imply. A hydroxyl beside two trapped electrons, which was searched after that check, is stabler than the cell's lowest H⁺ at the edge in one of them in DD-PBE0 and HISS, and in none in r²SCAN or HSE06. With no bar set, H⁻'s filled level there (at the 50 or so sites where it stood out from the valence band) was on average 27% shallower in HSE06 than a measured state that grows with H but may be OH's, and 3 to 6% deeper in HISS and DD-PBE0. Five of hydrogen's harmonic wavenumbers in crystalline ZnO and In₂O₃ were 5.3% from measured ones in r²SCAN (root mean square, with the stretches' anharmonicity taken out), which just misses our bar of 5%. HSE06's gap of amorphous InGaZnO₄ is 21% under measured ones, and DD-PBE0's and HISS's are 8 to 9% over.", "cell": {"atoms": "In50 W10 O105", "side_Å": 13.17, "film's_density_g/cm³": 6.73}, "site": "cell 5, site 77, an O that was chosen at random, apart from its cell's others, but its defect then led to a lower form of the cell, in which it needn't be a typical one", "cell's_gap_eV": {"r²SCAN": 1.69, "HSE06": 2.7, "DD-PBE0": 3.48, "HISS": 3.64, "HSE06, relaxed": 2.83}, "calculated_static_permittivity_in_the_correction": 15.1, "charges": [{"charge": "+1", "starting_structures": "57, of which 12 went to another place or bonding", "hydrogen_is": "a hydroxyl", "hydrogen": [{"nearest_O_Å": 0.981, "next_O_Å": 1.86, "between_those_O_Å": 2.79, "nearest_O's_metals": "In at 2.17 Å (5 O), In at 2.25 Å (5 O), W at 2.44 Å (6 O)", "Bader_charge_e": 0.62}], "from_the_chosen_site_Å": 3.28, "film's_change": {"furthest_move": "O by 1.69 Å", "move_over_0.5_Å": "4 O", "bonds_broken": "2 In–O and 1 W–O", "bonds_made": "1 In–O and 1 W–O"}, "atoms_within_3.5_Å_xyz": "H 0.00 0.00 0.00; O -0.28 -0.51 0.79; O 0.42 1.51 -1.01; O -1.17 -1.11 -1.74; O -1.77 1.86 0.39; In 0.54 0.49 2.53; In -2.38 0.08 1.30; In -0.11 0.47 -2.84; O 1.36 2.16 1.66; W 0.64 -2.69 1.39; O 1.61 -1.40 2.27; W -0.70 3.09 -0.39; In 2.41 2.19 -0.12; O -0.75 -3.20 0.11; O 3.32 0.21 -0.06; O 1.79 -2.90 0.02", "H's_wavenumbers_cm⁻¹": [3424, 962, 878], "formation_energy_eV": {"r²SCAN": -0.64, "HSE06": -0.51, "DD-PBE0": -0.16, "HISS": -0.21, "HSE06, relaxed": -0.47}, "of_which_the_images'_correction_in_r²SCAN_eV": 0.09, "to_add_for_a_free_energy_eV": {"for its H, against 0.05 bar of H₂": {"100 °C": 0.44}}}, {"charge": "0", "searched_without": "any start from the hydroxyl beside trapped electrons, which with one electron may be a form too, and the lowest", "starting_structures": "2, of which 1 trapped their charge elsewhere in the film and 1 gave electrons to the conduction band", "no_form": "r²SCAN found none here, and the hybrids weren't tried."}, {"charge": "−1", "searched_as": "H⁻ on metal", "starting_structures": "46, of which 13 went to another place or bonding and 6 gave electrons to the conduction band", "hydrogen_is": "H on metal", "hydrogen": [{"nearest_O_Å": 2.593, "its_metals": "In at 1.86 Å (4 O), In at 2.03 Å (5 O)", "Bader_charge_e": -0.43}], "from_the_chosen_site_Å": 2.87, "film's_change": {"furthest_move": "O by 2.90 Å", "move_over_0.5_Å": "2 O and 1 W", "bonds_broken": "5 In–O", "bonds_made": "5 In–O"}, "atoms_within_3.5_Å_xyz": "H 0.00 0.00 0.00; In 1.01 0.78 1.35; In -1.95 0.34 0.46; O -1.26 2.22 -0.47; O -0.78 0.71 2.41; O 2.09 -1.17 1.21; O -0.20 -2.63 -0.64; O -0.64 -0.56 -2.65; O -2.49 -1.29 -0.94; O 0.94 2.02 -2.02; W 1.41 -2.68 0.44; O -2.33 -1.38 1.66; O 1.81 2.55 0.66; O 0.03 -2.95 1.81; W -1.14 -2.23 -2.40", "H's_wavenumbers_cm⁻¹": [1375, 1017, 676], "highest_filled_Kohn–Sham_level_with_over_8%_on_H,_where_near_or_over_the_valence_edge_eV": {"HSE06": -2.74, "DD-PBE0": -3.49, "HISS": -3.55, "HSE06, relaxed": -2.72}, "formation_energy_eV": {"r²SCAN": 0.92, "HSE06": 0.79, "DD-PBE0": 0.44, "HISS": 0.44, "HSE06, relaxed": 0.78}, "of_which_the_images'_correction_in_r²SCAN_eV": 0.06, "to_add_for_a_free_energy_eV": {"for its H, against 0.05 bar of H₂": {"100 °C": 0.31}}}, {"charge": "−1", "searched_as": "a hydroxyl beside two trapped electrons", "starting_structures": "88, of which 33 gave electrons to the conduction band, 15 went to another place or bonding and 7 trapped their charge elsewhere in the film", "hydrogen_is": "a hydroxyl", "hydrogen": [{"nearest_O_Å": 0.968, "next_O_Å": 2.08, "between_those_O_Å": 2.79, "nearest_O's_metals": "In at 2.15 Å (6 O), In at 2.40 Å (5 O), In at 2.62 Å (6 O)", "Bader_charge_e": 0.57}], "trapped_electrons": {"of_the_highest_filled_level": "In with 5 O has 22% (and gains 0.63 e), In with 5 O has 16% (and gains 0.46 e)", "closest_of_those_metals": "In–In at 2.98 Å, against 3.70 in the perfect film"}, "from_the_chosen_site_Å": 3.49, "film's_change": {"furthest_move": "O by 1.28 Å", "move_over_0.5_Å": "1 O and 1 In", "bonds_broken": "4 In–O", "bonds_made": "1 In–O"}, "atoms_within_3.5_Å_xyz": "H 0.00 0.00 0.00; O -0.43 -0.40 -0.77; O -0.87 0.95 1.64; O 1.54 1.88 -0.15; In 1.14 -1.24 -1.97; In -2.43 0.99 0.19; In -0.17 -1.39 2.37; W 0.28 2.72 0.81; In -1.16 -2.61 -0.16; O -1.10 2.69 -0.34; O 2.04 -1.18 2.03; O 2.47 -2.20 -0.55", "H's_wavenumbers_cm⁻¹": [3680, 874, 628], "trapped_electrons'_Kohn–Sham_level_eV": {"r²SCAN": -0.61, "HSE06": -1.15, "DD-PBE0": -1.88, "HISS": -1.61, "HSE06, relaxed": -1.24}, "formation_energy_eV": {"r²SCAN": 0.56, "HSE06": 0.33, "DD-PBE0": -0.02, "HISS": 0.13, "HSE06, relaxed": 0.31}, "of_which_the_images'_correction_in_r²SCAN_eV": 0.09, "to_add_for_a_free_energy_eV": {"for its H, against 0.05 bar of H₂": {"100 °C": 0.44}}, "relaxed_at_+1,_in_r²SCAN_at_the_lower_cutoff": {"over_the_form_given_at_+1_eV": 0.33, "film's_furthest_atom_from_its_first_place_Å": 0.32}}], "level_(+1/−1)_from_the_conduction_edge_eV": {"r²SCAN": 0.6, "HSE06": 0.42, "DD-PBE0": 0.07, "HISS": 0.17, "HSE06, relaxed": 0.39}, "that_level_with_each_form_at_−1_eV": {"searched as H⁻ on metal": {"r²SCAN": 0.78, "HSE06": 0.65, "DD-PBE0": 0.3, "HISS": 0.32, "HSE06, relaxed": 0.63}, "searched as a hydroxyl beside two trapped electrons": {"r²SCAN": 0.6, "HSE06": 0.42, "DD-PBE0": 0.07, "HISS": 0.17, "HSE06, relaxed": 0.39}}, "stable_charge_at_the_conduction_edge,_before_any_hop": {"r²SCAN": "+1", "HSE06": "+1", "DD-PBE0": "+1", "HSE06, relaxed": "+1"}, "those_methods_agree_on_it": true, "notes": ["Adding this defect and undoing it lowered the cell by 0.26 eV in r²SCAN, so the search began again from the lower cell, in which the chosen O may have moved, and all values are counted from that.", "In the first form at −1, the film doesn't go back once the defect is undone, but in r²SCAN stays 0.50 eV over where it began."], "note_on_the_runs": "A run of rough relaxations has up to four, with the time of all and the steps of the longest.", "run_times": ["rough r²SCAN relaxations of a search, in our DFT code, 89 runs (165 to 166 atoms): 86 to 2,581 s each on 4 vCPUs (AMD EPYC, AMD EPYC 9755, Intel Xeon).", "relaxations with a learned potential, and not DFT, 4 runs (166 atoms): 7 to 10 s each on one shared H100.", "r²SCAN relaxation and single point, in our DFT code, 7 runs (165 to 166 atoms): 231 to 745 s each on 8 vCPUs (AMD EPYC, AMD EPYC 9755, Intel Xeon, Intel Xeon 6975P-C).", "single points in HSE06, DD-PBE0, HISS, with the search for lower states, in our DFT code, 4 runs (165 to 166 atoms): 43 to 68 s each on one H100.", "HSE06 relaxation and single point, in our DFT code, 4 runs (165 to 166 atoms): 24 to 33 s each on one H100.", "r²SCAN force constants by finite differences, in our DFT code, 3 runs (166 atoms): 243 to 582 s each on 8 vCPUs (AMD EPYC 9755).", "the molecule H₂ in each method, in our DFT code (2 atoms): 44 s on one H200.", "single points in r²SCAN, HSE06, DD-PBE0, HISS, with the search for lower states, in our DFT code (165 atoms): 157 s on one H100.", "single points in HSE06, with the search for lower states, in our DFT code (165 atoms): 40 s on one H100."]}